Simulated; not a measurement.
{"material": "amorphous SiO₂/largely crystalline HfO₂ with an oxide layer of 75% Sc and 25% Al", "family": "dipole layers between amorphous silica and largely crystalline hafnia", "design": {"dopant": "Sc", "codopant": "Al", "share": 25}, "added_cations_1e14_per_cm2": {"Al": 1.81, "Sc": 5.44}, "method": "Learned potentials made this structure. NEP89 quenched the two films, and PET-MAD relaxed them, and then, with every mass set to 25 u, melted the middle of the stack at 5000 K, held it at 3200 K for 4.5 ps, cooled it to 1400 K in 9 ps and then to 100 K, and relaxed it. r²SCAN at 500 eV (PAW, Γ point, dipole correction) then relaxed it for up to 12 steps, towards 0.12 eV/Å. Atoms tagged 0 stayed where the potentials put them, and those tagged 2 moved as one body. The undoped stacks' and crystalline oxides' values were calculated beforehand in the DFT code, with the same PAW files. A threshold shift is the vacuum step of a blank, which is the same stack with a layer of HfO₂, less this stack's.", "check_against_measurements": "This method missed its check: for six elements, differences between mean shifts were 0.32 V off, where 0.25 was allowed and predicting no change gives 0.44. That supports a large change's direction, and not its size. The other quantities are unchecked. Measured with Al alone, in other stacks: +40 mV for each 10¹⁴/cm² (Suarez-Segovia et al., IEEE Electron Device Letters), and +0.12 V for 0.56 nm of its oxide (Zheng et al., IEEE Transactions on Electron Devices, 2022). Measured with Sc alone, in other stacks: −0.05 V for a whole film of its oxide, with fixed charge taken out (Adachi et al., ECS Transactions 11(4), 157, 2007).", "limits": "There is no silicon channel, gate metal or fixed charge, and the layer was put at the interface by hand. The potentials have no explicit long-range electrostatics. PET-MAD's energies favour large dipoles more than r²SCAN's do, so it probably exaggerates differences between layers. The slab's free faces can set its gap. The melt's height is fixed by an assumed volume for each oxide, which the added thickness mostly repeats.", "note": "This is one small glass. Its step scatters from glass to glass by 0.6 to 1.2 V, depending on the layer, so only the mean of many is a prediction. A state's shares are as the DFT code divides it among the atoms, and another division would give other shares.", "zero_of_the_shifts": "The blank only adds HfO₂ to HfO₂, which should shift nothing, yet its vacuum step lies 0.26 ± 0.05 V from that of the stack with no layer, for an unknown cause. So the zero of these shifts is unsure by about that much, and those from the blank were mostly more negative than the measured ones. This layer's mean shift is negative from the blank and positive from the stack with no layer, so the calculation doesn't show which way it moves a threshold.", "threshold_shift_of_all_cells_V": {"mean": -0.063, "standard_error": 0.067, "cells": 127, "mean_from_the_stack_with_no_layer": 0.198}, "r2SCAN": {"vacuum_step_hafnia_less_silica_eV": -2.348, "slab_gap_eV": 3.484, "highest_filled_state_shares": {"O": 0.96, "Si": 0.03, "Hf": 0.0, "Sc": 0.01, "Al": 0.0}, "lowest_empty_state_shares": {"O": 0.39, "Si": 0.0, "Hf": 0.61, "Sc": 0.0, "Al": 0.0}, "threshold_shift_V": 0.494, "largest_force_left_eV_per_angstrom": 0.106, "dopants": {"Al": {"effective_coordination_number": 3.92, "oxygen_bond_angstrom": 1.748, "share_of_its_oxygens_on_Si": 0.38, "share_of_its_oxygens_on_Hf": 0.75}, "Sc": {"effective_coordination_number": 4.51, "oxygen_bond_angstrom": 2.063, "share_of_its_oxygens_on_Si": 0.48, "share_of_its_oxygens_on_Hf": 0.56}}, "Si_O_Si_bridges": 41, "oxygens_on_one_Si": 14, "O_O_bonds": 0}, "structure_from_the_learned_potentials": {"cell_angstrom": [10.5, 10.5, 29.0], "elements": "O O O O O O O O O O Si O O Si O Si O Si Si Si O O Si O Si Si O O O O O O O O O Si Si Si Si O O O O Si Si Si Si O O O O O O Si O Si Si Si O Si Si O O O Si O O O O O O O Hf O O Hf O O O Hf Hf O Hf O Hf Hf Hf Hf O Hf O O Hf O O O Hf Hf Hf O O O O O O O O O O O O Hf Hf O Hf Hf O O O Hf O O Hf O O O O O Hf O O O O O O Hf O O Hf O O O O Hf O O Sc O O Sc O O O O O O Sc O Sc O Al Sc Sc Al", "tags": "00000010100110011001011100111000000101111111001101010010101110101011111111121122221111221121212211222221111222121122121111112121212212212211222211111111111111111111", "positions_angstrom": [[5.554, 1.892, 6.46], [6.562, 4.452, 5.952], [10.26, 9.547, 7.898], [0.335, 1.472, 9.016], [4.855, 10.169, 7.825], [3.696, 0.195, 5.484], [8.828, 5.025, 12.138], [0.95, 10.071, 5.571], [3.699, 8.912, 13.498], [6.982, 8.707, 7.926], [5.445, 3.518, 6.755], [5.112, 7.501, 15.222], [4.837, 1.529, 11.764], [2.313, 3.588, 6.388], [0.058, 5.784, 8.163], [3.384, 7.549, 9.742], [1.946, 5.241, 13.253], [0.138, 5.9, 6.549], [1.889, 1.726, 8.62], [5.195, 8.224, 13.708], [4.656, 7.613, 8.73], [2.006, 6.889, 9.26], [0.82, 5.766, 14.32], [7.89, 3.769, 9.976], [2.177, 0.62, 5.944], [10.296, 10.442, 9.226], [6.819, 3.254, 12.403], [2.304, 0.866, 12.08], [7.182, 0.659, 12.057], [8.821, 9.131, 5.867], [3.919, 3.954, 6.297], [5.776, 3.847, 8.344], [0.394, 7.495, 6.199], [2.238, 0.575, 7.553], [6.264, 9.827, 5.684], [6.165, 1.77, 12.647], [7.304, 8.705, 6.312], [3.333, 1.882, 11.34], [0.717, 5.986, 9.649], [0.002, 6.848, 13.351], [8.854, 0.193, 10.002], [6.453, 5.853, 10.285], [3.24, 9.036, 10.29], [1.729, 4.133, 12.049], [7.601, 5.665, 6.395], [6.919, 4.729, 9.148], [8.707, 0.718, 11.538], [5.879, 1.537, 14.261], [7.612, 5.646, 8.017], [4.059, 6.634, 10.891], [9.173, 5.46, 5.948], [9.114, 2.308, 11.634], [2.057, 3.175, 7.936], [10.387, 9.056, 6.355], [0.638, 9.633, 10.299], [5.102, 0.3, 6.341], [5.646, 7.115, 10.948], [5.566, 8.991, 8.69], [1.183, 4.738, 10.609], [2.547, 9.562, 14.516], [8.187, 3.63, 11.576], [7.103, 7.134, 5.858], [5.722, 7.193, 12.591], [1.957, 2.213, 5.522], [9.409, 6.553, 12.061], [1.336, 4.87, 6.038], [6.017, 8.642, 10.316], [8.507, 7.81, 12.432], [3.162, 3.437, 11.751], [10.16, 6.753, 10.627], [3.012, 1.675, 9.772], [9.66, 10.484, 12.65], [6.354, 3.828, 17.275], [10.291, 1.402, 17.743], [8.435, 7.109, 19.888], [1.373, 7.17, 21.983], [9.936, 6.808, 17.553], [7.937, 5.019, 18.482], [8.373, 5.804, 23.459], [10.124, 4.505, 23.088], [4.876, 1.921, 21.986], [4.876, 5.801, 23.456], [9.948, 5.759, 19.298], [8.184, 10.045, 18.539], [1.385, 2.758, 17.887], [8.848, 8.644, 17.164], [6.622, 9.753, 23.085], [6.626, 4.508, 23.086], [9.979, 1.494, 14.978], [6.613, 0.739, 19.291], [6.622, 8.281, 21.694], [10.473, 4.205, 18.194], [1.372, 1.919, 21.988], [1.364, 6.618, 19.624], [1.372, 8.61, 23.508], [8.371, 0.552, 23.463], [4.445, 8.698, 17.284], [9.973, 0.339, 19.413], [10.121, 9.755, 23.086], [3.124, 3.03, 21.702], [10.124, 3.031, 21.7], [8.37, 8.61, 23.506], [4.877, 3.361, 23.513], [2.739, 9.155, 18.438], [0.054, 9.109, 18.56], [4.816, 7.132, 19.906], [5.291, 4.905, 18.698], [4.87, 0.552, 23.458], [10.124, 8.28, 21.696], [3.123, 8.282, 21.696], [6.592, 1.841, 17.655], [8.373, 7.169, 21.981], [3.314, 5.848, 19.351], [2.681, 4.271, 18.356], [4.872, 7.169, 21.982], [3.124, 4.505, 23.088], [1.384, 1.459, 19.77], [1.374, 5.8, 23.457], [7.856, 10.246, 15.892], [6.623, 6.352, 19.291], [10.177, 4.819, 14.903], [3.049, 1.438, 17.716], [1.333, 7.992, 17.289], [4.917, 10.327, 16.155], [8.374, 3.362, 23.513], [1.19, 9.314, 13.652], [10.121, 5.752, 21.501], [8.405, 1.623, 19.931], [8.374, 1.918, 21.988], [4.854, 1.675, 19.918], [1.373, 3.359, 23.516], [3.116, 0.503, 21.502], [8.199, 3.302, 16.374], [3.123, 5.754, 21.502], [10.119, 0.503, 21.503], [3.33, 0.396, 19.369], [4.873, 8.609, 23.509], [6.62, 0.503, 21.502], [8.803, 1.474, 16.418], [5.128, 9.857, 18.847], [1.37, 0.55, 23.46], [6.625, 5.753, 21.498], [6.626, 3.032, 21.699], [3.122, 9.756, 23.086], [6.337, 9.314, 13.869], [8.247, 7.57, 15.504], [9.492, 8.76, 13.888], [2.071, 3.183, 16.057], [2.696, 8.833, 15.958], [3.058, 4.894, 16.375], [10.441, 8.901, 16.016], [1.636, 6.334, 15.627], [0.799, 3.04, 12.722], [6.425, 7.634, 17.582], [2.568, 0.68, 14.718], [3.313, 6.793, 17.546], [1.944, 9.473, 11.624], [4.67, 3.642, 16.173], [3.799, 1.773, 15.879], [6.918, 5.313, 15.999], [6.65, 6.982, 15.88], [9.006, 5.114, 16.378], [0.715, 1.289, 13.499], [6.299, 0.015, 15.075]]}, "structure_after_r2SCAN": {"cell_angstrom": [10.5, 10.5, 29.0], "elements": "O O O O O O O O O O Si O O Si O Si O Si Si Si O O Si O Si Si O O O O O O O O O Si Si Si Si O O O O Si Si Si Si O O O O O O Si O Si Si Si O Si Si O O O Si O O O O O O O Hf O O Hf O O O Hf Hf O Hf O Hf Hf Hf Hf O Hf O O Hf O O O Hf Hf Hf O O O O O O O O O O O O Hf Hf O Hf Hf O O O Hf O O Hf O O O O O Hf O O O O O O Hf O O Hf O O O O Hf O O Sc O O Sc O O O O O O Sc O Sc O Al Sc Sc Al", "tags": "00000010100110011001011100111000000101111111001101010010101110101011111111121122221111221121212211222221111222121122121111112121212212212211222211111111111111111111", "positions_angstrom": [[5.554, 1.892, 6.46], [6.562, 4.452, 5.952], [10.26, 9.547, 7.898], [0.335, 1.472, 9.016], [4.855, 10.169, 7.825], [3.696, 0.195, 5.484], [8.922, 5.116, 12.084], [0.95, 10.071, 5.571], [3.768, 9.094, 13.355], [6.982, 8.707, 7.926], [5.445, 3.518, 6.755], [5.161, 7.675, 15.114], [4.879, 1.685, 11.722], [2.313, 3.588, 6.388], [0.058, 5.784, 8.163], [3.357, 7.652, 9.69], [2.143, 5.376, 13.202], [0.138, 5.9, 6.549], [1.889, 1.726, 8.62], [5.238, 8.361, 13.582], [4.656, 7.613, 8.73], [1.959, 7.066, 9.187], [0.96, 5.945, 14.178], [7.943, 3.81, 9.958], [2.177, 0.62, 5.944], [10.296, 10.442, 9.226], [6.911, 3.38, 12.379], [2.342, 1.026, 11.993], [7.201, 0.79, 11.978], [8.821, 9.131, 5.867], [3.919, 3.954, 6.297], [5.776, 3.847, 8.344], [0.394, 7.495, 6.199], [2.238, 0.575, 7.553], [6.264, 9.827, 5.684], [6.218, 1.917, 12.573], [7.304, 8.705, 6.312], [3.387, 2.018, 11.249], [0.706, 6.128, 9.599], [0.17, 6.985, 13.15], [8.849, 0.228, 9.972], [6.375, 5.837, 10.271], [3.287, 9.172, 10.158], [1.85, 4.313, 11.969], [7.601, 5.665, 6.395], [6.919, 4.729, 9.148], [8.73, 0.799, 11.486], [5.946, 1.665, 14.183], [7.612, 5.646, 8.017], [3.975, 6.761, 10.894], [9.173, 5.46, 5.948], [9.2, 2.377, 11.618], [2.057, 3.175, 7.936], [10.387, 9.056, 6.355], [0.641, 9.671, 10.327], [5.102, 0.3, 6.341], [5.599, 7.134, 10.902], [5.566, 8.991, 8.69], [1.241, 4.955, 10.595], [2.628, 9.753, 14.392], [8.284, 3.719, 11.548], [7.103, 7.134, 5.858], [5.72, 7.239, 12.543], [1.957, 2.213, 5.522], [9.456, 6.66, 11.981], [1.336, 4.87, 6.038], [6.014, 8.661, 10.306], [8.545, 7.874, 12.441], [3.242, 3.592, 11.578], [10.088, 6.876, 10.505], [3.076, 1.703, 9.706], [9.664, 10.578, 12.606], [6.479, 4.009, 17.06], [10.428, 1.582, 17.502], [8.575, 7.315, 19.656], [1.527, 7.375, 21.743], [10.08, 6.956, 17.35], [8.079, 5.234, 18.232], [8.526, 6.01, 23.219], [10.277, 4.71, 22.848], [5.029, 2.126, 21.746], [5.029, 6.007, 23.215], [10.093, 5.915, 19.076], [8.316, 10.249, 18.35], [1.533, 2.938, 17.622], [8.967, 8.797, 17.029], [6.775, 9.959, 22.845], [6.779, 4.714, 22.846], [10.02, 1.72, 14.811], [6.746, 0.933, 19.066], [6.775, 8.487, 21.453], [10.636, 4.335, 18.084], [1.526, 2.125, 21.747], [1.514, 6.806, 19.37], [1.525, 8.815, 23.268], [8.525, 0.757, 23.222], [4.565, 8.85, 17.132], [10.119, 0.552, 19.178], [10.275, 9.961, 22.846], [3.278, 3.236, 21.461], [10.277, 3.237, 21.46], [8.524, 8.816, 23.265], [5.03, 3.567, 23.272], [2.873, 9.335, 18.281], [0.158, 9.282, 18.37], [4.961, 7.332, 19.667], [5.442, 5.072, 18.523], [5.023, 0.757, 23.218], [10.277, 8.486, 21.456], [3.277, 8.488, 21.456], [6.731, 1.998, 17.399], [8.526, 7.375, 21.74], [3.476, 5.998, 19.107], [2.83, 4.443, 18.097], [5.026, 7.375, 21.741], [3.278, 4.71, 22.848], [1.53, 1.648, 19.547], [1.527, 6.006, 23.216], [7.995, 10.371, 15.712], [6.77, 6.543, 19.069], [10.305, 5.011, 14.748], [3.193, 1.621, 17.49], [1.456, 8.147, 17.131], [5.037, 10.463, 16.003], [8.528, 3.568, 23.272], [1.271, 9.491, 13.543], [10.274, 5.958, 21.26], [8.549, 1.847, 19.693], [8.527, 2.124, 21.748], [5.005, 1.898, 19.683], [1.526, 3.564, 23.275], [3.269, 0.709, 21.261], [8.327, 3.53, 16.188], [3.277, 5.96, 21.261], [10.272, 0.708, 21.262], [3.474, 0.597, 19.14], [5.026, 8.815, 23.269], [6.774, 0.709, 21.261], [8.867, 1.673, 16.259], [5.273, 10.053, 18.664], [1.524, 0.756, 23.22], [6.778, 5.959, 21.258], [6.779, 3.237, 21.458], [3.275, 9.962, 22.846], [6.413, 9.414, 13.741], [8.396, 7.64, 15.38], [9.616, 8.878, 13.793], [2.2, 3.38, 15.811], [2.798, 9.014, 15.82], [3.205, 5.07, 16.108], [10.543, 9.05, 15.854], [1.744, 6.55, 15.481], [0.898, 3.241, 12.633], [6.583, 7.835, 17.38], [2.657, 0.863, 14.589], [3.472, 6.955, 17.341], [2.054, 9.607, 11.548], [4.799, 3.8, 15.976], [3.985, 1.919, 15.664], [6.943, 5.495, 15.774], [6.741, 7.17, 15.677], [9.046, 5.395, 16.126], [0.724, 1.467, 13.332], [6.422, 0.127, 14.935]]}, "run_times": ["melt and quench of 2 cells with the learned potential PET-MAD, 64 runs (164 atoms): 2,057 to 5,938 s each on 4 vCPUs (AMD EPYC, Intel Xeon).", "r²SCAN relaxation, 128 runs (164 atoms): 103 to 852 s each on 16 vCPUs (AMD EPYC, Intel Xeon).", "HSE06 single point, 4 runs (164 atoms): 403 to 654 s each on 16 vCPUs (AMD EPYC)."]}